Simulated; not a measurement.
{"formula": "TbRh2Si2", "space_group": "I4/mmm", "property": "Bader charges", "method": {"name": "r²SCAN, with Bader's analysis of the density", "program": "our DFT code", "known_error": "In our tests on ten compounds of lanthanides with 4f in the core, our DFT code's charge on the lanthanide was 0.03 to 0.08 e higher than VASP's, and no other element's differed by more."}, "notes": ["A Bader charge is not an oxidation state: in a salt it's usually smaller, and in an alloy it also counts how the atoms share the space.", "Our own script averages the atoms' charges, and gives any maximum of the density on a bond between two like atoms of a non-metal or metalloid to those atoms.", "Electrons between the atoms, as in an electride, count as an atom's unless the density has a maximum there.", "The remaining notes are on the crystal's structure and ground state.", "Tb is calculated as trivalent, with its 4f electrons held in the core, so their moment and levels are left out. Its PAW file is pslibrary's, regenerated with an added f projector that was set by agreement with VASP."], "values": {"mean_charges_e": {"Tb": 1.66, "Rh": -1.05, "Si": 0.22}, "mean_basin_volumes_Å3": {"Tb": 16.0, "Rh": 18.6, "Si": 14.0}}, "structure": {"cell": {"a": 4.041, "c": 9.962}, "sites": [["Tb", "2a", 0, 0, 0], ["Rh", "4d", 0, 0.5, 0.25], ["Si", "4e", 0, 0, 0.3774]], "relaxed_in": "r²SCAN", "starting_structure": "a measured one from the Crystallography Open Database"}, "ground_state": {"method": "r²SCAN", "program": "our DFT code", "energy_above_hull_meV_per_atom": 0, "magnetic_order_without_4f_moments": "none"}, "run_times": {"this_property": ["Our DFT code, r²SCAN single point with Bader charges (5 atoms, 1,125 k-points): 16 s on 4 vCPUs (AMD EPYC)."]}}